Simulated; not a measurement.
{"formula": "NaMnScF6", "space_group": "P4_2nm", "property": "magnetic ground state among collinear orders", "method": {"name": "r²SCAN+U (U = 1.7 eV on Mn)", "program": "dft", "known_error": "On oxides and halides with a U in our tests, it told rightly whether a magnet has a net moment or is an antiferromagnet in 158 of 184, missed measured ordered moments by 0.3 μB on average, and gave an order to 10 of 11 that really have none. Its competing phases and elements may have used any of our builds. Put on one zero, their energies agreed within 0.13 meV per atom in nine of ten, but about one magnetic run in fifty ended in another state."}, "notes": ["The moments are spins alone, and a site's is that within a sphere whose radius is about 0.4 of its atom's shortest bond.", "In our tests on five chlorides and bromides, the gap in r²SCAN with a U was up to 1.5 eV too narrow. We have tested no fluoride, whose gap may be several eV too narrow."], "caution": "Some of these results are doubtful; see the notes after them.", "values": {"magnetic_order": "ferromagnetic", "kind_of_order_is_decided_in_this_method": false, "net_moment_μB_per_formula_unit": 5.0, "magnetisation_T": 0.48, "site_moments_μB": {"Mn": 4.27}, "list_of_orders": [{"order": "spins opposed in half of the Mn–Mn pairs at 4.94 Å and half at 6.05 Å", "energy_meV_per_magnetic_atom": -0.1}, {"order": "spins opposed in all of the Mn–Mn pairs at 4.94 Å and half at 6.05 Å", "energy_meV_per_magnetic_atom": 0.0}, {"order": "parallel spins", "energy_meV_per_magnetic_atom": 0}, {"order": "spins opposed in none of the Mn–Mn pairs at 4.94 Å and half at 6.05 Å", "energy_meV_per_magnetic_atom": 0.0}]}, "structure": {"cell": {"a": 4.945, "c": 9.881}, "sites": [["Na", "2a", 0, 0, 0], ["Mn", "2a", 0, 0, 0.331], ["Sc", "2a", 0, 0, 0.6663], ["F", "4c", 0.1825, 0.1825, 0.5064], ["F", "4c", 0.1992, 0.1992, 0.8148], ["F", "4c", 0.2109, 0.2109, 0.1759]], "relaxed_in": "r²SCAN+U (U = 1.7 eV on Mn)", "starting_structure": "a calculated one from the Alexandria database"}, "ground_state": {"method": "r²SCAN+U", "program": "dft", "energy_above_hull_meV_per_atom": 4}, "notes_on_the_results": {"notes": ["By their coarse meshes of k-points, the list's energies can be several meV off.", "The lowest orders that were compared lie within 1 meV per magnetic atom of each other, so in this method the crystal would order only below about 10 K, if at all, unless other pairs of spins couple more strongly.", "The magnetic order is undecided, since the lowest states are too close to rank with confidence. One of them has opposed spins and no net moment, and the values are for another.", "No state is clearly lower than this one, of those found from seven collinear starts. The list's distances and energies, per Mn, are from rougher runs with fewer k-points, on the structure relaxed from parallel spins. With the full k-points, and relaxed only where that promised a gain, the best other state lies 0.1 meV per Mn lower. That is so slight that parallel spins are shown by convention. The gap depends on the order: in r²SCAN+U and on the same k-points, another state, with opposed spins and no net moment, has a gap that is 0.15 eV wider. The list leaves out further states, from +0.1 up."]}}